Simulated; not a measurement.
{"formula": "GdAs", "space_group": "Fm-3m", "property": "relaxed structure and ground state", "method": {"name": "r²SCAN+D3", "program": "dft", "in_general": "The crystal is relaxed with density functional theory in a plane-wave PAW code, using r²SCAN+D3, with spin. That is r²SCAN, a meta-GGA functional, with the D3(BJ) correction for dispersion forces. DFT starts from a learned potential's guess (PET-MAD or PET-OMat) where that lies near the starting structure, and from the starting structure too where the guess goes far. A few collinear magnetic orders are tried wherever a moment survives, and the relaxation keeps the starting symmetry unless such an order lowers it. All this is at 0 K, for perfectly ordered crystals, without zero-point energy, spin–orbit coupling or a Hubbard U. D3 adds an attraction between pairs of atoms, whose strength goes by their elements and their numbers of neighbours. It is used with Becke–Johnson damping and without its three-body term. D4 has one, but its pair terms differ too, since they depend on charges and have other fitted numbers. In the binding between layers, chains or molecules, that difference outweighed the triples in about half of 38 crystals that we compared. For some elements the pairs' strength can change abruptly with the number of neighbours, which put steps of up to 75 meV per atom in the energies of their measured crystals as we scaled the cells. Such steps turned up with Cr, Mn, Fe, Co, Ni, Ge, Mo, Tc, Ru, Pd, In, Sn, W, Re, Tl and Pb, though seldom with some of them."}, "caution": "Some of these results are doubtful; see the notes after them.", "values": {"volume_Å3_per_atom": 25.05, "density_g_per_cm3": 7.7, "formation_energy_eV_per_atom": -1.774, "band_gap_eV": 0.0, "magnetic_order": "antiferromagnetic", "net_spin_moment_μB_per_formula_unit": 0.0, "largest_atomic_spin_moment_μB": 7.03}, "structure": {"cell": {"a": 5.852}, "sites": [["Gd", "4a", 0, 0, 0], ["As", "4b", 0.5, 0.5, 0.5]], "relaxed_in": "r²SCAN+D3", "starting_structure": "a measured one from the Crystallography Open Database", "before_relaxation": {"space_group": "Fm-3m", "cell": {"a": 5.854}, "sites": [["Gd", "4a", 0, 0, 0], ["As", "4b", 0.5, 0.5, 0.5]]}}, "measured": ["Measured at an unlisted temperature: a = 5.854 Å (Wyckoff, Crystal Structures, volume 1, 1963; COD 9008637). The relaxed volume is 0.1% smaller."], "notes_on_the_results": {"notes": ["Relaxed GdAs: space group Fm-3m, 2 atoms in the primitive cell, 25.05 Å³ per atom, 7.70 g/cm³", "Neighbours: Gd has 6 As at 2.93 Å [GdAs₆ octahedron]. As has 6 Gd at 2.93 Å.", "Formation energy: −1.774 eV per atom, from ferromagnetic hcp Gd (space group P6_3/mmc) and grey As (space group R-3m).", "Magnetism: undecided, since the lowest states are too close to rank with confidence. One has a net moment of 7.0 μB per formula unit, and the results here are for another, which is antiferromagnetic, with no net moment. Spins are opposed in half of the Gd–Gd pairs at 4.14 Å and in all at 5.85 Å. The spins form alternating (111) layers, 3.4 Å apart. The moments within atomic spheres, whose radii are about 0.4 of each atom's shortest bond and so grow with it, are Gd ±7.03 μB.", "This is the lowest state found from four collinear starts. On the structure relaxed from parallel spins, rougher runs with fewer k-points give the states these energies in meV per Gd, by the share of Gd–Gd pairs that are opposed: this order (half at 4.14 Å and all at 5.85 Å), −4.2; parallel, 0; 2/3 at 4.14 Å and 1/3 at 5.85 Å, +1.7; 2/3 at 4.14 Å and none at 5.85 Å, +2.8. With each relaxed and with the full k-points, this state lies 3.7 meV per Gd below parallel spins.", "Band gap (r²SCAN+D3): none, as the valence and conduction bands overlap, by at least 0.46 eV. The density of states at the Fermi level, averaged over about 0.1 eV, is 0.08 per eV per atom."]}, "run_times": {"this_calculation": ["r²SCAN+D3 single point, 7 runs (spin-polarised): from 3 s (2 atoms, 6×6×6 k-mesh) to 9 s (8 atoms, 432 k-points, light settings) on 4 vCPUs (AMD EPYC), summing to 38 s.", "r²SCAN+D3 relaxation, 2 runs (2 atoms, spin-polarised): 7 s (16×16×16 k-mesh, 2 steps) and 8 s (12×12×12 k-mesh, 4 steps) on 4 vCPUs (AMD EPYC).", "r²SCAN+D3 relaxation (4 atoms, 2,048 k-points, spin-polarised, 4 steps): 37 s on 16 vCPUs (Intel Xeon).", "r²SCAN+D3 single point with band energies, 3 runs (4 atoms, 2,048 k-points, spin-polarised): from 12 s (bands at 9 k-points) to 16 s (bands at 739 k-points) on 16 vCPUs (AMD EPYC), summing to 42 s.", "s-dftd3, D3 dispersion energies at several volumes (2 atoms): 1 s on 4 vCPUs (AMD EPYC).", "Together these used 25 vCPU-minutes."]}}